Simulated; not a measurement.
{"material": "amorphous SiO₂/largely crystalline HfO₂ with an oxide layer of 75% Lu and 25% Nb", "family": "dipole layers between amorphous silica and largely crystalline hafnia", "design": {"dopant": "Lu", "codopant": "Nb", "share": 25}, "added_cations_1e14_per_cm2": {"Lu": 5.44, "Nb": 1.81}, "method": "Learned potentials made this structure. NEP89 quenched the two films, and PET-MAD relaxed them, and then, with every mass set to 25 u, melted the middle of the stack at 5000 K, held it at 3200 K for 4.5 ps, cooled it to 1400 K in 9 ps and then to 100 K, and relaxed it. r²SCAN at 500 eV (PAW, Γ point, dipole correction) then relaxed it for up to 12 steps, towards 0.12 eV/Å. Atoms tagged 0 stayed where the potentials put them, and those tagged 2 moved as one body. The undoped stacks' and crystalline oxides' values were calculated beforehand in the DFT code, with the same PAW files. A threshold shift is the vacuum step of a blank, which is the same stack with a layer of HfO₂, less this stack's.", "check_against_measurements": "This method missed its check: for six elements, differences between mean shifts were 0.32 V off, where 0.25 was allowed and predicting no change gives 0.44. That supports a large change's direction, and not its size. The other quantities are unchecked. No measured shift was compared for Lu. No measured shift was compared for Nb.", "limits": "There is no silicon channel, gate metal or fixed charge, and the layer was put at the interface by hand. The potentials have no explicit long-range electrostatics. PET-MAD's energies favour large dipoles more than r²SCAN's do, so it probably exaggerates differences between layers. The slab's free faces can set its gap. The melt's height is fixed by an assumed volume for each oxide, which the added thickness mostly repeats.", "note": "This is one small glass. Its step scatters from glass to glass by 0.6 to 1.2 V, depending on the layer, so only the mean of many is a prediction. A state's shares are as the DFT code divides it among the atoms, and another division would give other shares.", "zero_of_the_shifts": "The blank only adds HfO₂ to HfO₂, which should shift nothing, yet its vacuum step lies 0.26 ± 0.05 V from that of the stack with no layer, for an unknown cause. So the zero of these shifts is unsure by about that much, and those from the blank were mostly more negative than the measured ones. This layer's mean shift is negative from the blank and positive from the stack with no layer, so the calculation doesn't show which way it moves a threshold.", "threshold_shift_of_all_cells_V": {"mean": -0.088, "standard_error": 0.078, "cells": 126, "mean_from_the_stack_with_no_layer": 0.186}, "r2SCAN": {"vacuum_step_hafnia_less_silica_eV": -1.317, "slab_gap_eV": 3.923, "highest_filled_state_shares": {"Si": 0.0, "O": 0.95, "Hf": 0.05, "Nb": 0.0, "Lu": 0.0}, "lowest_empty_state_shares": {"Si": 0.02, "O": 0.36, "Hf": 0.03, "Nb": 0.57, "Lu": 0.03}, "threshold_shift_V": -0.076, "largest_force_left_eV_per_angstrom": 0.081, "dopants": {"Lu": {"effective_coordination_number": 5.15, "oxygen_bond_angstrom": 2.215, "share_of_its_oxygens_on_Si": 0.37, "share_of_its_oxygens_on_Hf": 0.48}, "Nb": {"effective_coordination_number": 3.64, "oxygen_bond_angstrom": 1.836, "share_of_its_oxygens_on_Si": 0.12, "share_of_its_oxygens_on_Hf": 0.38}}, "Si_O_Si_bridges": 44, "oxygens_on_one_Si": 8, "O_O_bonds": 0}, "structure_from_the_learned_potentials": {"cell_angstrom": [10.5, 10.5, 29.0], "elements": "Si O O O O O O O O O Si Si O Si O O O O O Si O O Si Si Si O O Si O O O O O Si Si Si Si O O O Si O Si O O Si O Si O O O O O O O Si Si O O Si O Si Si O O Si O O O O O Si Hf Hf O Hf Hf O O O Hf O Hf O O O O O O O O O O O Hf Hf O O O O O O O O O O O Hf O O O Hf O Hf Hf O Hf O O Hf O Hf Hf O O Hf O O Hf O O Hf Hf O Hf O O O Hf O Hf O O Hf O O Nb O O Lu O Nb O O O Lu O Lu Lu Lu O O O O O Lu", "tags": "0100100000001111101000011001101000111101010101101010101100100110000111101112121222122222222111221122211212211212121112121222111221112121111212211111111111111111111111", "positions_angstrom": [[1.001, 0.464, 6.166], [1.203, 9.149, 9.573], [0.733, 9.462, 5.54], [10.414, 1.648, 5.825], [2.968, 7.354, 10.461], [9.079, 9.995, 8.504], [3.467, 5.588, 7.379], [7.79, 6.24, 5.178], [2.524, 7.428, 5.553], [0.857, 7.606, 7.491], [3.625, 1.691, 6.63], [9.263, 5.832, 5.761], [10.364, 0.196, 13.148], [2.636, 8.948, 10.282], [4.676, 0.132, 13.172], [7.313, 6.59, 11.571], [9.508, 5.319, 11.76], [1.061, 4.887, 7.728], [7.82, 2.291, 10.025], [0.24, 6.236, 8.121], [2.949, 3.075, 7.117], [9.174, 3.035, 7.858], [0.988, 7.881, 5.889], [8.042, 5.218, 11.176], [3.88, 6.851, 11.719], [4.939, 6.402, 5.23], [7.831, 2.153, 5.8], [0.127, 1.262, 11.958], [0.156, 6.389, 9.722], [4.55, 7.909, 7.31], [4.9, 1.221, 10.525], [6.599, 3.22, 7.858], [0.977, 0.293, 7.772], [2.572, 4.368, 7.991], [7.856, 2.431, 11.63], [0.148, 10.302, 9.073], [0.36, 6.093, 11.316], [7.27, 9.008, 10.382], [10.41, 6.859, 5.168], [5.149, 7.904, 11.916], [3.802, 6.824, 6.345], [7.987, 4.82, 9.604], [9.294, 2.764, 6.234], [7.289, 3.971, 11.971], [5.089, 1.95, 5.962], [6.394, 7.727, 10.887], [2.85, 3.95, 9.491], [7.906, 3.385, 8.835], [1.548, 5.174, 11.785], [3.947, 0.714, 7.863], [2.323, 9.441, 11.842], [9.305, 6.053, 7.385], [0.008, 0.758, 10.381], [6.349, 5.993, 7.34], [4.375, 5.347, 11.778], [5.19, 1.264, 12.162], [7.565, 9.588, 8.834], [6.233, 4.165, 5.403], [0.429, 7.54, 12.103], [6.339, 5.727, 5.733], [6.504, 0.295, 8.608], [4.882, 0.35, 9.136], [1.641, 8.316, 12.83], [2.498, 0.951, 5.718], [7.126, 8.416, 7.815], [6.422, 2.822, 6.271], [9.533, 4.225, 5.509], [3.645, 0.407, 15.835], [5.697, 7.064, 9.595], [6.84, 1.395, 12.327], [4.014, 9.552, 9.679], [5.906, 7.376, 8.045], [1.737, 3.053, 19.605], [8.875, 3.518, 19.669], [9.047, 0.587, 17.351], [8.812, 7.13, 23.403], [5.522, 2.893, 19.612], [1.809, 8.385, 21.818], [3.561, 9.805, 20.181], [1.812, 0.41, 22.013], [3.561, 9.797, 22.302], [5.311, 8.385, 21.82], [6.895, 5.613, 18.371], [0.064, 5.981, 23.826], [3.561, 3.174, 23.773], [8.812, 5.658, 22.017], [0.062, 8.42, 23.775], [5.31, 3.134, 21.817], [7.057, 3.173, 23.773], [7.061, 8.423, 23.778], [3.563, 0.734, 23.827], [4.86, 1.429, 18.606], [3.587, 3.764, 19.968], [2.333, 9.044, 17.772], [3.562, 4.546, 22.302], [0.062, 9.795, 22.305], [7.472, 1.899, 19.639], [8.791, 3.513, 17.669], [0.062, 3.172, 23.771], [7.06, 0.733, 23.832], [1.812, 3.135, 21.817], [7.028, 7.084, 19.914], [0.867, 5.343, 14.834], [3.562, 5.983, 23.829], [1.074, 3.788, 17.808], [8.811, 8.385, 21.82], [5.313, 0.409, 22.013], [7.317, 2.822, 16.274], [1.543, 8.842, 14.316], [5.31, 5.66, 22.014], [3.603, 4.79, 14.471], [7.061, 9.796, 22.307], [8.929, 5.81, 18.807], [1.813, 7.13, 23.4], [3.474, 0.306, 17.833], [6.077, 3.803, 17.851], [5.403, 8.351, 19.681], [8.81, 0.409, 22.018], [7.45, 6.386, 16.543], [5.312, 1.88, 23.401], [3.491, 7.357, 19.539], [8.811, 1.881, 23.402], [5.311, 7.13, 23.403], [7.06, 5.984, 23.827], [8.526, 8.697, 18.233], [8.686, 0.275, 19.286], [9.177, 2.49, 15.483], [0.062, 0.733, 23.827], [1.813, 1.882, 23.4], [1.927, 1.438, 18.423], [10.282, 9.546, 20.136], [1.936, 8.522, 19.686], [7.06, 4.546, 22.302], [10.111, 1.88, 19.388], [0.062, 4.546, 22.301], [4.379, 7.954, 15.376], [7.025, 4.404, 20.176], [7.091, 9.701, 20.187], [9.044, 7.623, 19.859], [1.814, 5.66, 22.01], [10.444, 2.122, 17.148], [3.558, 8.424, 23.772], [8.811, 3.135, 21.818], [3.836, 7.683, 17.209], [2.873, 7.16, 13.022], [7.797, 9.089, 15.164], [2.422, 6.11, 14.838], [5.028, 9.297, 17.865], [0.177, 4.315, 20.243], [2.064, 0.435, 14.243], [4.528, 2.69, 12.58], [8.428, 7.921, 16.473], [6.701, 4.038, 14.974], [10.109, 7.354, 16.248], [6.832, 1.049, 15.513], [5.433, 4.374, 13.451], [5.336, 6.754, 18.131], [0.364, 5.791, 17.588], [5.429, 9.937, 15.074], [9.079, 0.463, 14.959], [9.367, 2.317, 12.125], [1.587, 1.905, 12.285], [0.717, 0.948, 15.722], [0.499, 7.117, 19.295], [2.392, 6.315, 16.757], [2.793, 3.6, 11.473]]}, "structure_after_r2SCAN": {"cell_angstrom": [10.5, 10.5, 29.0], "elements": "Si O O O O O O O O O Si Si O Si O O O O O Si O O Si Si Si O O Si O O O O O Si Si Si Si O O O Si O Si O O Si O Si O O O O O O O Si Si O O Si O Si Si O O Si O O O O O Si Hf Hf O Hf Hf O O O Hf O Hf O O O O O O O O O O O Hf Hf O O O O O O O O O O O Hf O O O Hf O Hf Hf O Hf O O Hf O Hf Hf O O Hf O O Hf O O Hf Hf O Hf O O O Hf O Hf O O Hf O O Nb O O Lu O Nb O O O Lu O Lu Lu Lu O O O O O Lu", "tags": "0100100000001111101000011001101000111101010101101010101100100110000111101112121222122222222111221122211212211212121112121222111221112121111212211111111111111111111111", "positions_angstrom": [[1.001, 0.464, 6.166], [1.203, 9.154, 9.553], [0.733, 9.462, 5.54], [10.414, 1.648, 5.825], [2.996, 7.387, 10.371], [9.079, 9.995, 8.504], [3.467, 5.588, 7.379], [7.79, 6.24, 5.178], [2.524, 7.428, 5.553], [0.857, 7.606, 7.491], [3.625, 1.691, 6.63], [9.263, 5.832, 5.761], [10.637, 0.086, 13.037], [2.659, 8.976, 10.222], [4.613, 0.293, 13.136], [7.282, 6.545, 11.588], [9.531, 5.363, 11.766], [1.061, 4.887, 7.728], [7.928, 2.279, 10.021], [0.24, 6.236, 8.121], [2.949, 3.075, 7.117], [9.174, 3.035, 7.858], [0.988, 7.881, 5.889], [8.071, 5.202, 11.184], [3.903, 6.921, 11.643], [4.939, 6.402, 5.23], [7.831, 2.153, 5.8], [0.248, 1.214, 11.894], [0.139, 6.43, 9.715], [4.55, 7.909, 7.31], [4.859, 1.309, 10.479], [6.599, 3.22, 7.858], [0.977, 0.293, 7.772], [2.572, 4.368, 7.991], [7.899, 2.382, 11.625], [0.144, 10.295, 9.053], [0.366, 6.162, 11.313], [7.32, 8.988, 10.376], [10.41, 6.859, 5.168], [5.17, 7.964, 11.875], [3.802, 6.824, 6.345], [7.986, 4.816, 9.608], [9.294, 2.764, 6.234], [7.376, 3.921, 11.969], [5.089, 1.95, 5.962], [6.424, 7.722, 10.883], [2.87, 3.967, 9.482], [7.906, 3.385, 8.835], [1.566, 5.246, 11.749], [3.947, 0.714, 7.863], [2.372, 9.505, 11.766], [9.305, 6.053, 7.385], [0.038, 0.808, 10.318], [6.349, 5.993, 7.34], [4.41, 5.419, 11.713], [5.179, 1.37, 12.104], [7.565, 9.588, 8.834], [6.233, 4.165, 5.403], [0.433, 7.62, 12.089], [6.339, 5.727, 5.733], [6.504, 0.295, 8.608], [4.89, 0.381, 9.128], [1.655, 8.427, 12.774], [2.498, 0.951, 5.718], [7.126, 8.416, 7.815], [6.422, 2.822, 6.271], [9.533, 4.225, 5.509], [3.87, 0.854, 15.71], [5.724, 7.059, 9.593], [6.826, 1.355, 12.235], [4.054, 9.572, 9.656], [5.906, 7.376, 8.045], [2.024, 3.579, 19.319], [9.15, 4.071, 19.38], [9.272, 1.175, 17.081], [9.1, 7.709, 23.11], [5.803, 3.451, 19.33], [2.097, 8.963, 21.525], [3.834, 10.414, 19.857], [2.1, 0.988, 21.72], [3.849, 10.375, 22.009], [5.599, 8.963, 21.527], [7.129, 6.182, 18.127], [0.352, 6.559, 23.533], [3.849, 3.752, 23.48], [9.1, 6.236, 21.724], [0.35, 8.999, 23.482], [5.598, 3.712, 21.524], [7.345, 3.751, 23.48], [7.349, 9.001, 23.485], [3.851, 1.312, 23.534], [5.196, 1.994, 18.289], [3.881, 4.305, 19.68], [2.58, 9.561, 17.52], [3.85, 5.124, 22.009], [0.35, 10.374, 22.012], [7.763, 2.469, 19.343], [9.232, 4.134, 17.368], [0.35, 3.751, 23.478], [7.348, 1.312, 23.538], [2.1, 3.714, 21.524], [7.285, 7.65, 19.663], [0.99, 5.578, 14.953], [3.85, 6.561, 23.536], [1.448, 4.245, 17.506], [9.099, 8.963, 21.527], [5.601, 0.988, 21.72], [7.666, 3.372, 16.028], [1.758, 8.854, 14.303], [5.598, 6.238, 21.72], [3.783, 5.131, 14.509], [7.349, 10.374, 22.014], [9.149, 6.348, 18.598], [2.101, 7.708, 23.107], [3.763, 0.814, 17.723], [6.43, 4.344, 17.586], [5.669, 8.892, 19.404], [9.098, 0.987, 21.724], [7.678, 6.939, 16.317], [5.6, 2.459, 23.107], [3.755, 7.946, 19.341], [9.099, 2.459, 23.109], [5.599, 7.709, 23.11], [7.348, 6.562, 23.534], [8.812, 9.254, 17.958], [8.966, 0.842, 19.012], [9.49, 3.005, 15.207], [0.35, 1.312, 23.534], [2.101, 2.461, 23.107], [2.184, 1.922, 18.201], [10.586, 10.106, 19.855], [2.134, 9.036, 19.404], [7.348, 5.125, 22.009], [10.392, 2.427, 19.119], [0.35, 5.124, 22.008], [4.632, 8.445, 15.186], [7.288, 4.958, 19.906], [7.383, 10.265, 19.903], [9.296, 8.181, 19.589], [2.102, 6.239, 21.717], [10.772, 2.607, 16.851], [3.846, 9.002, 23.479], [9.099, 3.713, 21.525], [4.042, 8.177, 16.983], [2.88, 7.239, 12.902], [8.028, 9.632, 14.95], [2.516, 6.409, 14.808], [5.335, 9.81, 17.561], [0.47, 4.873, 19.92], [2.355, 0.488, 14.159], [4.617, 2.826, 12.553], [8.702, 8.44, 16.222], [7.002, 4.595, 14.763], [10.357, 7.814, 16.016], [7.069, 1.639, 15.259], [5.508, 4.559, 13.413], [5.54, 7.261, 17.92], [0.486, 6.153, 17.349], [5.695, 10.391, 15.063], [9.307, 0.975, 14.675], [9.357, 2.102, 12.262], [1.648, 1.979, 12.172], [0.934, 1.324, 15.442], [0.731, 7.644, 19.025], [2.583, 6.8, 16.668], [2.85, 3.694, 11.467]]}, "run_times": ["melt and quench of 2 cells with the learned potential PET-MAD, 64 runs (166 atoms): 3,004 to 6,030 s each on 4 vCPUs (AMD EPYC).", "r²SCAN relaxation, 127 runs (166 atoms): 113 to 1,209 s each on 16 vCPUs (AMD EPYC, Intel Xeon).", "HSE06 single point, 4 runs (166 atoms): 428 to 587 s each on 16 vCPUs (AMD EPYC)."]}